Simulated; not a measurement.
{"formula": "Li3TaO4", "space_group": "C2/c", "property": "Seebeck coefficient against doping and temperature", "of": {"carriers": "holes"}, "method": {"name": "Boltzmann equation at a constant relaxation time, on HSE06's bands with spin–orbit coupling, as our own script fitted them to its levels and r²SCAN's", "program": "The DFT code and BoltzTraP2 26.3.1", "known_error": "In our only tests with gaps over 1 eV in r²SCAN, on three oxides and TiCoSb, whose gaps reach 2.2 eV, it fell short of all 14 measured coefficients, typically by a third. Our checks add no k-points between the lines that a note describes, so a value can occasionally be off by several times what they show, above all where many bands cross near an edge, as in a supercell."}, "notes": ["Each mass is that of one parabolic band with as many holes and the same conductivity or Seebeck coefficient.", "The values without an axis are for grains of all orientations side by side. In so low a symmetry the axes are the conductivity's principal ones, which are found anew at each doping and temperature.", "While one sign of carrier conducts, the coefficient depends on how the relaxation time changes with energy, and not on its length. The second set of values has scattering in proportion to the density of states, which in doped crystals missed measurements by more, nearly always falling short, and sometimes had the wrong sign.", "Doping only moves the Fermi level in the static crystal's bands, which is crude at 10²¹ per cm³. Phonon drag and polarons are left out, and whether the crystal can be so doped or so heated isn't calculated.", "The remaining notes are on the crystal's structure and ground state.", "In a wide-gap oxide of Ti, V, Nb, Ta, Mo or W, the gap in r²SCAN is typically 0 to 15% below the measured edge of absorption, by our tests."], "caution": "Some of these results are doubtful; see the notes after them.", "values": {"net_doping_per_cm3": [1e+18, 1e+19, 1e+20, 1e+21], "seebeck_coefficient_microvolt_per_K": {"300 K": [747, 549, 353, 171], "600 K": [844, 645, 447, 254], "900 K": [889, 691, 492, 296]}, "seebeck_coefficient_with_scattering_by_density_of_states_microvolt_per_K": {"300 K": [667, 469, 273, 97], "600 K": [780, 582, 384, 195], "900 K": [843, 645, 447, 253]}, "seebeck_coefficient_by_axis_microvolt_per_K": {"best conducting": {"300 K": [732, 534, 338, 157], "600 K": [835, 636, 439, 247], "900 K": [886, 688, 490, 294]}, "second": {"300 K": [746, 547, 351, 166], "600 K": [834, 635, 437, null], "900 K": [905, 706, 508, 311]}, "third": {"300 K": [776, 578, 382, 197], "600 K": [865, 667, 469, null], "900 K": [876, 677, 479, 282]}}, "conductivity_over_relaxation_time_1e18_per_ohm_m_s": {"300 K": [0.0065, 0.064, 0.63, 5.2], "600 K": [0.0039, 0.039, 0.39, 3.6], "900 K": [0.003, 0.03, 0.3, 2.9]}, "conductivity_over_relaxation_time_by_axis_1e18_per_ohm_m_s": {"best conducting": {"300 K": [0.0084, 0.084, 0.81, 6.5], "600 K": [0.0045, 0.045, 0.45, 4.2], "900 K": [0.0034, 0.034, 0.34, 3.2]}, "second": {"300 K": [0.0063, 0.062, 0.61, 4.9], "600 K": [0.0036, 0.036, 0.36, 3.4], "900 K": [0.0029, 0.029, 0.29, 2.9]}, "third": {"300 K": [0.0047, 0.047, 0.46, 4.2], "600 K": [0.0035, 0.035, 0.35, 3.3], "900 K": [0.0026, 0.026, 0.26, 2.5]}}, "fermi_level_below_the_valence_band_top_eV": {"300 K": [-0.17, -0.11, -0.05, 0.02], "600 K": [-0.4, -0.28, -0.16, -0.04], "900 K": [-0.65, -0.47, -0.29, -0.11]}, "conductivity_mass_in_electron_masses": {"300 K": [4.4, 4.4, 4.5, 5.4], "600 K": [7.3, 7.3, 7.3, 7.8], "900 K": [9.5, 9.5, 9.5, 9.8]}, "seebeck_mass_in_electron_masses": {"300 K": [7.1, 7.1, 7.2, 7.4], "600 K": [7.5, 7.5, 7.5, 7.5], "900 K": [7.1, 7.1, 7.1, 7.1]}, "highest_power_factor_over_relaxation_time_1e10_W_per_m_K2_s": {"300 K": 15, "600 K": 23, "900 K": 25}, "doping_at_that_power_factor_per_cm3": {"300 K": 1e+21, "600 K": 1e+21, "900 K": 1e+21}, "seebeck_coefficient_at_that_power_factor_microvolt_per_K": {"300 K": 173, "600 K": 254, "900 K": 296}, "gap_of_these_bands_eV": 6.21}, "structure": {"cell": {"a": 8.478, "b": 8.494, "c": 9.28, "beta": 117.06}, "sites": [["Li", "8f", 0.0413, 0.1023, 0.1251], ["Li", "8f", 0.1809, 0.3767, 0.3637], ["Li", "8f", 0.1869, 0.1186, 0.8862], ["Ta", "8f", 0.0796, 0.3583, 0.6248], ["O", "8f", 0.0578, 0.3904, 0.1126], ["O", "8f", 0.0606, 0.1372, 0.6179], ["O", "8f", 0.1657, 0.3762, 0.8625], ["O", "8f", 0.1956, 0.1249, 0.3678]], "relaxed_in": "r²SCAN", "starting_structure": "a measured one from the Crystallography Open Database"}, "ground_state": {"method": "r²SCAN", "program": "dft", "energy_above_hull_meV_per_atom": 0, "magnetic_order": "none"}, "notes_on_the_results": {"notes": ["The bands are r²SCAN's, corrected by a fit to HSE06's own levels at 36 k-points. Near the edges the fit misses a point that is left out of it by about 2 meV, on average.", "The bands have a gap of 6.21 eV, against a gap of 5.11 eV in r²SCAN with spin–orbit coupling.", "Within 0.3 eV of their top, the valence bands have maxima at a point near k = (0.35, 0.32, 0.31) (4 valleys), at a point near k = (0, 0.36, 0.5) (2 valleys, 0.07 eV lower), at Γ (one valley, shared by 2 bands, 0.11 eV lower), at Γ (one valley, 0.14 eV lower) and further off at other points. Here k is in the reciprocal axes of the conventional cell. Valleys with a barrier of under 15 meV between them count as one. Where two bands cross, the interpolation can make the crossing look like a valley.", "The sums count the calculated bands' states within 1.2 eV of the band edges, with BoltzTraP2's limit on the Fermi function's argument (fd._FD_XMAX) set to 60. For the second set, our script finds the mean squared velocity at each energy in bins of 0.005 meV, on up to eight randomly shifted k-meshes.", "BoltzTraP2 interpolated the bands from 527 k-points that symmetry leaves distinct, and misses further points near the edges by about 2 meV. The crystal's lattice planes lie up to 8.3 Å apart, so each k-point near a band edge was put on a line of 16 across the zone, at right angles to those planes. As a check, the sums were repeated with lines of half as many, and with a Fourier series that is smoother from one line to the next, each time with other random shifts. That changes the given tables of Seebeck coefficients and conductivities by 4% or less, with a coefficient's size taken as at least 86 μV/K and at most 500. Any that it changes by over 5%, or doesn't give, is null, as is an axis's coefficient wherever its conductivity is. So is any mass or power factor that rests on one, or itself changes by over 10%, or whose best doping isn't settled.", "The highest power factor is sought among the dopings of 10¹⁷ to 10²¹ per cm³ that give the coefficient the carriers' own sign, and leave the Fermi level within 0.5 eV of the gap. At 600 and 900 K it is still rising at one of those limits."]}, "run_times": {"this_property": ["r²SCAN+SOC single point with band energies, 11 runs (32 atoms, 32 k-points): from 18 s (bands at 16 k-points) to 1.9 min (bands at 70 k-points) on 16 vCPUs, summing to 10 min.", "Gaussian-process model of a hybrid's correction to the bands, 3 runs: 2 to 3 s each on 4 vCPUs (AMD EPYC), summing to 7 s.", "HSE06+SOC single point with band energies, 3 runs (32 atoms, 12 k-points, light settings): from 97 s (bands at 9 k-points) to 1.9 min (bands at 12 k-points) on 32 vCPUs (AMD EPYC), summing to 5.2 min.", "BoltzTraP2, band interpolation and Boltzmann transport, 3 runs (32 atoms, 29 bands): from 50 s to 58 s (both of those: 527 irreducible k-points) on 4 vCPUs (AMD EPYC), summing to 2.7 min.", "BoltzTraP2, band interpolation and search for valleys (32 atoms, 29 bands, 114 irreducible k-points): 3 s on 4 vCPUs (AMD EPYC).", "Together these used 5.6 vCPU-hours."]}}